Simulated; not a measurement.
{"formula": "ZnS", "space_group": "P6_3mc", "property": "orbital make-up of the electronic states", "method": {"name": "r²SCAN, with Löwdin's projections of the states", "program": "our DFT code", "known_error": "In our tests on 61 crystals, our DFT code and VASP agreed within 0.05 eV on a centre and 1 point on a share nine times in ten, but another choice of orbitals often changes a share by 10 to 60% of itself, and typically moves a centre by 0.1 eV, or by 0.3 for an early metal's d and 0.7 for a metal's p."}, "notes": ["Our DFT code projects the states on free atoms' orbitals, made orthogonal by Löwdin's method, and our own script averages over energy, so counts and shares are approximate.", "A shell's centre is the mean energy of the middle 80% of its filled states, over all its element's atoms, and its marks are the means around their 10% and 90% points. Its count includes its share of the bonds, so a formally empty shell has one too.", "In our tests against measurement (in arXiv:1505.05245 and arXiv:2007.11150), r²SCAN put the d states of Zn and Cd 1.6 to 3.2 eV too high.", "Energies are from the valence-band top, and states are counted down to −17 eV. A shell may have gaps between its marks, so its centre is a mean and needn't be a level. Weight in a distant band can pull a mark far out, and the centre too.", "The shares of the highest filled and the lowest empty state are means over any states that are degenerate with them. Those within 0.3 eV can differ, since a flatter band nearby can outweigh that state.", "The remaining notes are on the crystal's structure and ground state.", "The gap in r²SCAN is typically 20 to 30% too narrow, by our tests."], "caution": "Some of these results are doubtful; see the notes after them.", "values": {"filled_shells": {"Zn 3d": {"electrons_per_atom": 10.0, "centre_eV": -6.13, "lower_mark_eV": -6.5, "upper_mark_eV": -5.2}, "S 3p": {"electrons_per_atom": 5.2, "centre_eV": -2.62, "lower_mark_eV": -5.8, "upper_mark_eV": -0.8}}, "shares_within_0.3_eV_of_the_valence_band_top_percent": {"S 3p": 88, "Zn 3d": 10, "the rest": 2}, "shares_within_0.3_eV_of_the_conduction_band_bottom_percent": {"S 3p": 5, "the rest": 95}, "shares_of_the_highest_filled_state_percent": {"S 3p": 89, "Zn 3d": 10, "the rest": 1}, "shares_of_the_lowest_empty_state_percent": {"the rest": 100}}, "structure": {"cell": {"a": 3.81, "c": 24.913}, "sites": [["Zn", "2a", 0, 0, 0], ["Zn", "2b", "1/3", "2/3", 0.1249], ["Zn", "2b", "1/3", "2/3", 0.3751], ["Zn", "2b", "1/3", "2/3", 0.75], ["S", "2a", 0, 0, 0.0937], ["S", "2b", "1/3", "2/3", 0.2186], ["S", "2b", "1/3", "2/3", 0.4688], ["S", "2b", "1/3", "2/3", 0.8438]], "relaxed_in": "r²SCAN", "starting_structure": "a measured one from the Crystallography Open Database"}, "ground_state": {"method": "r²SCAN", "program": "our DFT code", "energy_above_hull_meV_per_atom": 0, "magnetic_order": "none"}, "notes_on_the_results": {"notes": ["The rest of the states lies in shells that aren't named, such as most elements' outer s, or in no orbital, as between the atoms. At the conduction-band bottom it is so large that the named shells are a poor description. Most metals' empty p shells aren't projected on, so their neighbours' counts and shares take in part of that weight."]}, "run_times": {"this_property": ["Our DFT code, r²SCAN single point with density of states (16 atoms, 192 k-points, 867-point k-mesh for the density of states): 16 s on 16 vCPUs (AMD EPYC)."]}}